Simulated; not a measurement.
{"formula": "Ba5SrS6", "space_group": "C2/m", "property": "Seebeck coefficient against doping and temperature", "of": {"carriers": "holes"}, "method": {"name": "Boltzmann equation at a constant relaxation time, on r²SCAN's bands with spin–orbit coupling and without rVV10", "program": "The DFT code and BoltzTraP2 26.3.1", "known_error": "In our only tests with gaps over 1 eV in r²SCAN, on three oxides and TiCoSb, whose gaps reach 2.2 eV, it fell short of all 14 measured coefficients, typically by a third."}, "notes": ["BoltzTraP2 interpolated the bands from 409 k-points that symmetry leaves distinct, and misses further points near the edges by about 4 meV.", "Each mass is that of one parabolic band with as many holes and the same conductivity or Seebeck coefficient.", "The values without an axis are for grains of all orientations side by side. In so low a symmetry the axes are the conductivity's principal ones, which are found anew at each doping and temperature.", "While one sign of carrier conducts, the coefficient depends on how the relaxation time changes with energy, and not on its length. The second set of values has scattering in proportion to the density of states, which in doped crystals missed measurements by more, nearly always falling short, and sometimes had the wrong sign.", "Doping only moves the Fermi level in the static crystal's bands, which is crude at 10²¹ per cm³. Phonon drag and polarons are left out, and whether the crystal can be so doped or so heated isn't calculated.", "The remaining notes are on the crystal's structure and ground state.", "The gap in r²SCAN+rVV10 is typically 20 to 30% too narrow, by our tests."], "caution": "Some of these results are doubtful; see the notes after them.", "values": {"net_doping_per_cm3": [1e+18, 1e+19, 1e+20, 1e+21], "seebeck_coefficient_microvolt_per_K": {"300 K": [606, 410, 232, 112], "600 K": [741, 543, 349, 172], "900 K": [798, 600, 403, 212]}, "seebeck_coefficient_with_scattering_by_density_of_states_microvolt_per_K": {"300 K": [504, 309, 131, 31], "600 K": [629, 431, 239, 82], "900 K": [704, 505, 309, 130]}, "seebeck_coefficient_by_axis_microvolt_per_K": {"best conducting": {"300 K": [611, 415, 237, 118], "600 K": [752, 554, 360, 183], "900 K": [811, 613, 415, 224]}, "second": {"300 K": [606, 410, 232, 114], "600 K": [740, 542, 348, 170], "900 K": [795, 596, 399, 208]}, "third": {"300 K": [602, 406, 226, 103], "600 K": [729, 531, 337, 159], "900 K": [786, 588, 391, 201]}}, "conductivity_over_relaxation_time_1e18_per_ohm_m_s": {"300 K": [0.026, 0.26, 2.5, 22], "600 K": [0.021, 0.21, 2.0, 18], "900 K": [0.016, 0.16, 1.6, 14]}, "conductivity_over_relaxation_time_by_axis_1e18_per_ohm_m_s": {"best conducting": {"300 K": [0.026, 0.26, 2.6, 24], "600 K": [0.022, 0.22, 2.2, 20], "900 K": [0.018, 0.18, 1.8, 17]}, "second": {"300 K": [0.026, 0.26, 2.5, 22], "600 K": [0.02, 0.2, 2.0, 18], "900 K": [0.016, 0.16, 1.5, 14]}, "third": {"300 K": [0.026, 0.26, 2.5, 21], "600 K": [0.019, 0.19, 1.9, 16], "900 K": [0.014, 0.14, 1.4, 12]}}, "fermi_level_below_the_valence_band_top_eV": {"300 K": [-0.11, -0.05, 0.02, 0.12], "600 K": [-0.3, -0.18, -0.05, 0.09], "900 K": [-0.52, -0.34, -0.16, 0.03]}, "conductivity_mass_in_electron_masses": {"300 K": [1.1, 1.1, 1.1, 1.3], "600 K": [1.4, 1.4, 1.4, 1.6], "900 K": [1.8, 1.8, 1.8, 2.0]}, "seebeck_mass_in_electron_masses": {"300 K": [2.4, 2.4, 2.7, 4.1], "600 K": [3.4, 3.4, 3.5, 3.7], "900 K": [3.5, 3.5, 3.5, 3.6]}, "highest_power_factor_over_relaxation_time_1e10_W_per_m_K2_s": {"300 K": 28, "600 K": 53, "900 K": 65}, "doping_at_that_power_factor_per_cm3": {"300 K": 1e+21, "600 K": 1e+21, "900 K": 1e+21}, "seebeck_coefficient_at_that_power_factor_microvolt_per_K": {"300 K": 114, "600 K": 172, "900 K": 212}, "gap_of_these_bands_eV": 2.55}, "structure": {"cell": {"a": 7.757, "b": 13.432, "c": 7.753, "beta": 109.51}, "sites": [["Ba", "2a", 0, 0, 0], ["Ba", "4g", 0, 0.3328, 0], ["Ba", "4h", 0, 0.1666, 0.5], ["Sr", "2d", 0, 0.5, 0.5], ["S", "4i", 0.2572, 0, 0.7452], ["S", "8j", 0.2439, 0.3378, 0.7451]], "relaxed_in": "r²SCAN+rVV10", "starting_structure": "a calculated one from the Alexandria database"}, "ground_state": {"method": "r²SCAN+rVV10", "program": "dft", "energy_above_hull_meV_per_atom": 10, "magnetic_order": "none"}, "notes_on_the_results": {"notes": ["The bands have a gap of 2.55 eV, against a gap of 2.59 eV without spin–orbit coupling.", "Within 0.3 eV of their top, the valence bands have maxima at Γ (one valley, shared by 2 bands), at the zone-boundary point k = (0.5, 0.5, −0.5) (2 valleys, 0.10 eV lower), at the zone-boundary point k = (0, 1, 0) (one valley, 0.10 eV lower), at Γ (one valley, 0.13 eV lower) and further off at other points. Here k is in the reciprocal axes of the conventional cell. Valleys with a barrier of under 15 meV between them count as one.", "The highest power factor is sought among the dopings of 10¹⁷ to 10²¹ per cm³ that give the coefficient the carriers' own sign, and leave the Fermi level within 0.5 eV of the gap. At 600 and 900 K it is still rising at one of those limits."]}, "run_times": {"this_property": ["r²SCAN single point (12 atoms, 3×3×3 k-mesh): 9 s on 4 vCPUs (AMD EPYC).", "r²SCAN single point (12 atoms, 5×5×5 k-mesh): 12 s on 16 vCPUs (AMD EPYC).", "r²SCAN single point with band energies, 2 runs (12 atoms, 3×3×3 k-mesh): 10 s (bands at 81 k-points) and 13 s (bands at 45 k-points) on 16 vCPUs (AMD EPYC).", "r²SCAN single point with band energies (12 atoms, 3×3×3 k-mesh, bands at 11 k-points): 11 s on 4 vCPUs (AMD EPYC).", "r²SCAN+SOC single point with band energies, 3 runs (12 atoms, 3×3×3 k-mesh): from 15 s (bands at 39 k-points) to 75 s (bands at 226 k-points) on 16 vCPUs, summing to 2.3 min.", "BoltzTraP2, band interpolation and Boltzmann transport (12 atoms, 18 bands, 409 irreducible k-points): 6 s on 4 vCPUs (Intel Xeon).", "BoltzTraP2, band interpolation and search for valleys (12 atoms, 18 bands, 409 irreducible k-points): 3 s on 4 vCPUs (Intel Xeon).", "Together these used 48 vCPU-minutes."]}}